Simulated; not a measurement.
{"formula": "Ba2ScHfSe6", "space_group": "Fm-3m", "property": "relaxed structure and formation energy", "method": {"name": "r²SCAN+rVV10", "program": "dft"}, "notes": ["A learned potential took the relaxation's first steps, and DFT finished it. No distortion of lower symmetry was looked for, except any that an order of spins or orbitals brings, so the crystal may be unstable against one.", "The values with spin–orbit coupling rest on a further run, with no atom moved. All the others leave it out.", "The hull is built from a list of measured and predicted phases of these elements, in the same method. Most of those were relaxed by a learned potential and then loosely by DFT, which in a few left the potential's cell as it was.", "In our tests the cohesive energies of 22 transition metals missed by 0.4 eV per atom on average, and a compound carries its elements' errors in proportion.", "The states at the Fermi level are averaged over about 0.1 eV.", "The formation energy is relative to bcc Ba, hcp Sc (ferromagnetic in r²SCAN+rVV10, unlike the real metal; the moments lower that metal by about 40 meV per Sc atom), hcp Hf and trigonal Se.", "Our list of phases has no other structure of this formula, so none was compared."], "values": {"formation_energy_eV_per_atom": -1.864, "energy_above_hull_meV_per_atom": 106, "cohesive_energy_eV_per_atom": 5.02, "band_gap_eV": 0.0, "states_at_fermi_level_per_eV_per_atom": 0.36, "unenhanced_sommerfeld_coefficient_mJ_per_K2_per_mol_of_atoms": 0.84, "density_g_per_cm3": 5.74, "volume_Å3_per_atom": 28.14, "magnetic_order": "none", "formation_energy_with_spin_orbit_eV_per_atom": -1.864, "band_gap_with_spin_orbit_eV": 0.0, "states_at_fermi_level_with_spin_orbit_per_eV_per_atom": 0.38, "dimensions_of_bonding": 3, "is_polar": false, "nearest_neighbours_Å": {"Hf–Se": 2.6, "Sc–Se": 2.6, "Ba–Se": 3.68}, "neighbours": {"Ba": "12 Se at 3.68 Å [BaSe₁₂ cuboctahedron]", "Sc": "6 Se at 2.60 Å [ScSe₆ octahedron]", "Hf": "6 Se at 2.60 Å [HfSe₆ octahedron]", "Se": "1 Hf at 2.60 Å, 1 Sc at 2.60 Å (Hf–Se–Sc 180°) and 4 Ba at 3.68 Å"}, "lowest_mixture_of_other_formulas": [{"formula": "BaHfSe3", "space_group": "Pnma", "share_of_atoms": 0.458, "formation_energy_eV_per_atom": -1.942, "structure_is_from": "our own calculations"}, {"formula": "BaSc2Se4", "space_group": "Pnma", "share_of_atoms": 0.35, "formation_energy_eV_per_atom": -2.143, "structure_is_by_analogy": true}, {"formula": "BaSe3", "space_group": "P-42_1m", "share_of_atoms": 0.1, "formation_energy_eV_per_atom": -1.266, "structure_is_from": "the Materials Project"}, {"formula": "Ba4HfSe6", "space_group": "R-3c", "share_of_atoms": 0.092, "formation_energy_eV_per_atom": -2.208, "structure_is_from": "our own calculations"}], "energy_above_that_mixture_meV_per_atom": 106}, "structure": {"cell": {"a": 10.402}, "sites": [["Ba", "8c", 0.25, 0.25, 0.25], ["Sc", "4a", 0, 0, 0], ["Hf", "4b", 0.5, 0.5, 0.5], ["Se", "24e", 0.2504, 0, 0]], "relaxed_in": "r²SCAN+rVV10", "before_relaxation": {"source": "a calculated one from the Alexandria database", "space_group": "Fm-3m", "cell": {"a": 10.5}, "sites": [["Ba", "8c", 0.25, 0.25, 0.25], ["Sc", "4a", 0, 0, 0], ["Hf", "4b", 0.5, 0.5, 0.5], ["Se", "24e", 0.2506, 0, 0]]}}, "notes_on_the_results": {"notes": ["Through its 12 Se, Ba shares faces with 6 Ba, 4 Sc and 4 Hf, and corners with 12 Ba. Through its 6 Se, Sc shares faces with 8 Ba, and corners with 6 Hf. Through its 6 Se, Hf shares faces with 8 Ba, and corners with 6 Sc.", "No lower state came from starting with parallel spins."], "on_the_method": {"known_error": "On compounds with a large volume per atom in our tests, it missed measured formation enthalpies by 0.06 eV per atom and volumes by 1.7% on average. Its competing phases and elements may have used any of our builds. Put on one zero, their energies agreed within 0.13 meV per atom in nine of ten, but about one magnetic run in fifty ended in another state."}}, "run_times": {"relaxation_and_ground_state": ["The learned potential PET-MAD, first guess at the structure, which DFT may not use (10 atoms): 17 s on 4 vCPUs (AMD EPYC).", "r²SCAN+rVV10 single point, 5 runs (10 atoms): from 9 s (5×5×5 k-mesh, light settings) to 16 s (7×7×7 k-mesh) on 4 vCPUs (Intel Xeon), summing to 68 s.", "r²SCAN+rVV10 relaxation (10 atoms, 5×5×5 k-mesh, 5 steps): 19 s on 4 vCPUs (Intel Xeon).", "r²SCAN+rVV10 single point with band energies (10 atoms, 6×6×6 k-mesh, bands at 47 k-points): 9 s on 16 vCPUs (Intel Xeon).", "r²SCAN+rVV10 single point with density of states (10 atoms, 4×4×4 k-mesh, 8×8×8 k-mesh for the density of states): 17 s on 4 vCPUs (Intel Xeon).", "r²SCAN+rVV10+SOC single point with density of states (10 atoms, 4×4×4 k-mesh, 8×8×8 k-mesh for the density of states): 13 s on 16 vCPUs (Intel Xeon).", "Together these used 14 vCPU-minutes."]}}